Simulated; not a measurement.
{"formula": "Cd2TeSe", "space_group": "R3m", "property": "Raman spectrum", "method": {"name": "harmonic modes at Γ, from force constants by displacements in r²SCAN+rVV10, and Born charges and Raman tensors by perturbation theory in r²SCAN, with Placzek's formula for a powder's areas at 532 nm and 300 K, off resonance", "program": "The DFT code, with our own scripts for the modes, their symmetries and their areas", "known_error": "In our tests on 40 insulators, half of 110 measured Raman lines were met within 1.4%, and nine in ten within 7%."}, "notes": ["Strongest means of largest area. Widths aren't calculated, and a narrow line may stand taller.", "Only a few kinds of bond are examined in naming a mode's motion, so it may also stretch others.", "Stability away from Γ wasn't calculated.", "The values leave out spin–orbit coupling.", "The remaining notes are on the crystal's structure and ground state.", "Without spin–orbit coupling, a narrow gap in r²SCAN+rVV10 of a compound of Sb, Te, Hg or Tl can be too wide as well as too narrow.", "With spin–orbit coupling a gap in r²SCAN+rVV10 is usually too narrow, so it needn't be nearer the real one than the gap without."], "caution": "Some of these results are doubtful; see the notes after them.", "structure": {"cell": {"a": 4.462, "c": 21.862}, "sites": [["Cd", "3a", 0, 0, 0], ["Cd", "3a", 0, 0, 0.4894], ["Te", "3a", 0, 0, 0.6184], ["Se", "3a", 0, 0, 0.1207]], "relaxed_in": "r²SCAN+rVV10", "starting_structure": "a calculated one from the Alexandria database"}, "values": {"lines_allowed_by_symmetry": 6, "strongest_line_cm-1": null, "strongest_line_percent_of_area": null, "strongest_line_efficiency_1e-9_per_cm_per_sr": null, "total_efficiency_1e-9_per_cm_per_sr": null, "lines": [{"frequency_cm-1": 28, "symmetry": "E", "area_percent_of_strongest": null, "kinetic_energy_and_motion": "Cd 60%, Te 21%, Se 19%"}, {"frequency_cm-1": 115, "symmetry": "A1", "area_percent_of_strongest": null, "kinetic_energy_and_motion": "Cd 78%, Se 15%"}, {"frequency_cm-1": 145, "symmetry": "A1", "area_percent_of_strongest": null, "kinetic_energy_and_motion": "Te 60%, Cd 40%; stretches Cd–Te"}, {"frequency_cm-1": 149, "symmetry": "E", "area_percent_of_strongest": null, "kinetic_energy_and_motion": "Cd 51%, Te 42%; stretches Cd–Te"}, {"frequency_cm-1": 158, "symmetry": "E", "area_percent_of_strongest": null, "kinetic_energy_and_motion": "Se 56%, Cd 37%; stretches Cd–Se"}, {"frequency_cm-1": 178, "symmetry": "A1", "area_percent_of_strongest": null, "kinetic_energy_and_motion": "Se 66%, Cd 30%; stretches Cd–Se"}], "optical_modes_by_where_symmetry_allows_them": {"Raman and infrared": "3A1 + 3E"}, "mean_electronic_permittivity": 7.2}, "ground_state": {"method": "r²SCAN+rVV10", "program": "dft", "energy_above_hull_meV_per_atom": 19, "magnetic_order": "none"}, "notes_on_the_results": {"notes": ["In r²SCAN+rVV10 the least direct gap is only 0.62 eV, under our limit of 0.7 eV, below which a response of third order depends strongly on the gap, and may not be converged. So the lines' areas are unsettled, and nothing that rests on them counts as a value.", "Its lines under 50 cm⁻¹ aren't counted among the strongest, in the shares or in the efficiencies. They lie close to the laser's own line, and their areas go nearly as the inverse square of an unsure frequency. As calculated, and in percent of the strongest line above 50 cm⁻¹, the area is 8 at 28 cm⁻¹.", "By the unsettled areas, the line of largest area above 50 cm⁻¹, at 115 cm⁻¹ and of symmetry A1, has an efficiency of 1420 × 10⁻⁹ per cm and steradian, and 83% of the area of all the transverse lines above 50 cm⁻¹. Together, they have 1711 × 10⁻⁹ per cm and steradian.", "In the vibration at 115 cm⁻¹, with the largest move of an atom taken as 0.1 Å, the first-order changes of length include +0.02 to +0.05 Å for Cd–Se (2.64 to 2.69 Å long, and changing most at 2.69) and −0.06 to −0.05 Å for Cd–Te (2.78 to 2.82 Å long, and changing most at 2.82).", "With a least direct gap of only 0.62 eV in r²SCAN+rVV10, the Raman strengths are rough, and in our test a gap of 1.2 eV gave ZnO the wrong strongest line. They grow fast as a gap narrows, so any error in the gap shows in them, and a laser of 2.33 eV that is near the real gap, or above it, gives other strengths, by resonance.", "Polar modes are given at their transverse frequencies, with only the Raman area that is scattered within about 15 cm⁻¹ of those. Their longitudinal and oblique waves scatter at other frequencies, up to 196 cm⁻¹, and are left out of the lines, the total and the shares."]}, "run_times": {"this_property": ["r²SCAN+rVV10 finite-difference Γ-point phonons with their ground state (4 atoms, 338 k-points): 33 s on 16 vCPUs (AMD EPYC).", "r²SCAN DFPT permittivity and Born charges with their ground state (4 atoms, 338 k-points, further k-points of its own for the field's response): 39 s on 16 vCPUs (AMD EPYC).", "r²SCAN DFPT Raman tensors and χ⁽²⁾ with their ground state (4 atoms, 5×5×5 k-mesh, 12×12×12 k-mesh for the density and further k-points of its own for the field's response): 3.7 min on 16 vCPUs (AMD EPYC).", "Together these used 78 vCPU-minutes."]}}